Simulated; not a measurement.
{"material": "amorphous Al₅₅La₃₂Si₁₃ oxide", "family": "amorphous high-κ oxides", "design": {"base": "Al", "second": "Si", "second_percent": 13, "third": "La", "third_percent": 32, "fourth": null, "fourth_percent": 0, "nitrogen": 0}, "nominal_atomic_percent": {"Al": 21.44, "La": 12.48, "O": 61.01, "Si": 5.07}, "method": "One cell of this glass, which learned potentials quenched from the melt and DFT then relaxed. One cell's values scatter about the glass's. Springs kept the hot anions from pairing. So fast a quench leaves more disorder than a real glass has, and the composition may really crystallise or unmix. VASP then calculated the cells in r²SCAN+rVV10 at one k-point, without spin. A cell counts as relaxed if no force is over 0.15 eV/Å. A learned potential proposes how the ions follow a strain or a field, and directions in which it slides are pinned. That can leave one cell's modulus a fifth too high. The moduli are Voigt's averages, an upper bound. Neighbours are counted within 1.32 times the cation's usual distance to its three nearest anions, and their means are over the cations. The mean bond length averages each kind of bond's median. The formation energy is from the elements' crystals and molecules, whose runs had their own cutoff and k-meshes, with no correction. The electrons' responses are plain r²SCAN's. The spectrum is of independent electrons on a finer mesh, with the empty bands raised by HSE06's shift. Tauc's line is fitted where α is 30,000 to 200,000 per cm, and no gap is given where it ends well below the cells' lowest transitions. The index is at 633 nm, from ε∞ in a finite field, with that spectrum's dispersion.", "check_against_measurements": {"summary": "Against measurements on dense films and bulk glasses of oxides and oxynitrides, this method's mean error, and its root-mean-square error in a change, were: density 1% low and 5% (45 cases); Young's modulus 18% low and 21% (29 cases); index 1% high and 3% (34 cases); dielectric constant κ 3% low and 37% (76 cases); Tauc gap 13% low and 23% (31 cases, and 1 with no value). Over amorphous materials of all sorts, they were 1% high and 2% for 50 bond lengths, and 1% high and 13% for 53 coordination numbers. No formation energy or thermal conductivity was compared.", "properties": {"density": {"bar": "met", "least_change_taken_as_resolved": "12%"}, "Young's modulus": {"bar": "missed, with an error in a change of 21% (23% among films), against a bar of 11% and 64% for predicting no change", "least_change_taken_as_resolved": "26%"}, "refractive index": {"bar": "missed, with an error in a change of 4.1% among films, against a bar of 3.5% and 19% for predicting no change", "least_change_taken_as_resolved": "7%"}, "dielectric constant κ": {"bar": "missed, with an error in a change of 37% (45% among films), against a bar of 15% and 90% for predicting no change", "least_change_taken_as_resolved": "57%"}, "Tauc gap": {"bar": "missed, with an error in a change of 23%, against a bar of 9% and 39% for predicting no change", "least_change_taken_as_resolved": "26%"}, "mean bond length": {"bar": "missed, with an error in a change of 2.7% among films, against a bar of 2% and 22% for predicting no change", "least_change_taken_as_resolved": "4%"}, "mean coordination number": {"bar": "missed, with an error in a change of 13% (15% among films), against a bar of 10% and 69% for predicting no change", "least_change_taken_as_resolved": "17%"}}}, "known_limit": "In the comparison with measurements, five of nine films with much La or Zr had a calculated κ of 1.6 to 1.8 times the measured one, though two of LaLuO₃ had a third too little. So a rise in κ that comes from adding either may not be real.", "atoms_in_the_cell": {"Al": 22, "La": 12, "O": 61, "Si": 5}, "density_g_per_cm3": 4.242, "youngs_modulus_gpa": 96.673, "mean_coordination": 5.077, "mean_bond_length_angstrom": 2.076, "formation_energy_ev_per_atom": -3.385, "static_dielectric_constant": 12.379, "refractive_index": 1.784, "tauc_gap_ev": 6.217, "bulk_modulus_gpa": 88.8, "shear_modulus_gpa": 36.659, "electronic_dielectric_constant": 3.123, "hse06_gap_between_levels_at_gamma_ev": 5.29, "failures": [], "structure_from_the_learned_potential": {"cubic_cell_side_angstrom": 10.977, "positions_angstrom": {"Al": [[5.92, 0.845, 9.631], [6.027, 8.74, 5.826], [1.38, 3.648, 0.701], [8.219, 7.342, 6.693], [1.224, 1.169, 7.326], [4.368, 9.497, 3.682], [2.049, 5.625, 2.487], [2.73, 0.905, 9.921], [4.313, 8.531, 7.904], [5.584, 7.533, 1.942], [7.299, 6.516, 3.772], [0.131, 5.284, 9.073], [7.217, 0.036, 3.803], [6.194, 4.689, 1.819], [8.328, 6.641, 9.182], [7.143, 10.367, 7.834], [9.318, 9.621, 1.945], [4.424, 10.263, 0.774], [5.497, 6.414, 10.198], [6.588, 1.879, 1.037], [7.005, 9.021, 10.799], [0.708, 8.025, 2.898]], "La": [[8.418, 3.122, 4.108], [3.665, 2.128, 2.296], [4.668, 5.466, 5.473], [9.437, 5.904, 1.296], [9.702, 10.793, 5.534], [9.797, 0.86, 10.266], [4.681, 1.357, 6.417], [1.513, 7.444, 6.599], [7.077, 3.58, 8.391], [3.347, 3.92, 8.802], [1.754, 3.65, 5.364], [1.874, 8.275, 10.208]], "O": [[10.566, 4.347, 4.79], [9.744, 6.724, 6.055], [5.351, 0.704, 0.415], [4.464, 7.571, 9.4], [8.344, 9.82, 0.523], [10.686, 1.908, 6.764], [2.721, 5.4, 4.119], [5.404, 4.825, 9.537], [6.522, 10.084, 9.509], [6.963, 7.198, 5.319], [4.256, 1.334, 9.037], [7.681, 9.148, 6.553], [9.535, 5.625, 9.869], [7.294, 7.394, 2.294], [2.611, 8.866, 8.015], [3.754, 2.522, 4.565], [7.105, 1.28, 2.581], [10.843, 9.246, 7.019], [3.05, 10.3, 10.689], [8.987, 10.6, 8.264], [4.657, 7.826, 3.357], [7.889, 4.23, 1.652], [10.482, 10.942, 1.606], [7.308, 1.846, 10.414], [1.223, 0.306, 5.772], [0.404, 6.791, 4.128], [10.26, 8.15, 1.906], [10.132, 1.585, 3.717], [9.427, 2.758, 8.901], [10.796, 9.459, 9.787], [1.238, 4.42, 10.093], [8.878, 5.801, 3.759], [2.781, 4.214, 1.687], [0.228, 2.362, 1.322], [2.536, 2.3, 7.16], [0.877, 6.829, 8.718], [5.329, 6.063, 0.989], [6.199, 5.126, 3.564], [2.537, 2.262, 0.028], [0.471, 5.023, 1.761], [8.593, 3.516, 6.52], [7.489, 6.093, 7.772], [4.598, 7.679, 6.354], [1.993, 7.348, 1.908], [5.486, 3.186, 1.393], [8.596, 9.961, 3.509], [3.217, 10.105, 4.834], [6.635, 1.116, 7.938], [1.563, 0.831, 3.187], [7.154, 7.27, 10.33], [7.7, 1.023, 5.176], [1.202, 0.764, 9.007], [5.402, 9.826, 7.231], [0.005, 4.396, 7.556], [9.039, 7.986, 8.367], [3.976, 10.553, 2.392], [5.904, 9.96, 4.455], [5.216, 3.556, 6.967], [5.505, 8.872, 0.79], [0.809, 9.443, 3.962], [2.758, 5.249, 6.911]], "Si": [[9.911, 3.183, 7.412], [1.778, 10.663, 4.402], [0.086, 1.22, 2.454], [10.174, 5.899, 4.735], [10.021, 9.287, 8.396]]}}, "structure_relaxed_by_dft": {"cubic_cell_side_angstrom": 10.975, "positions_angstrom": {"Al": [[5.915, 0.833, 9.629], [6.024, 8.731, 5.827], [1.389, 3.664, 0.693], [8.221, 7.337, 6.695], [1.215, 1.158, 7.324], [4.368, 9.507, 3.691], [2.044, 5.631, 2.495], [2.723, 0.91, 9.913], [4.311, 8.532, 7.908], [5.573, 7.529, 1.949], [7.297, 6.506, 3.78], [0.139, 5.292, 9.068], [7.223, 0.031, 3.806], [6.193, 4.68, 1.819], [8.327, 6.636, 9.179], [7.141, 10.366, 7.826], [9.315, 9.621, 1.948], [4.417, 10.255, 0.777], [5.493, 6.407, 10.201], [6.591, 1.865, 1.036], [6.997, 9.01, 10.798], [0.714, 8.026, 2.898]], "La": [[8.42, 3.121, 4.117], [3.664, 2.118, 2.269], [4.658, 5.46, 5.469], [9.418, 5.908, 1.287], [9.702, 10.789, 5.543], [9.786, 0.865, 10.265], [4.684, 1.345, 6.399], [1.517, 7.438, 6.596], [7.068, 3.56, 8.378], [3.352, 3.906, 8.791], [1.753, 3.625, 5.358], [1.854, 8.295, 10.206]], "O": [[10.579, 4.344, 4.791], [9.751, 6.724, 6.061], [5.348, 0.695, 0.414], [4.462, 7.561, 9.396], [8.325, 9.816, 0.537], [10.684, 1.91, 6.756], [2.712, 5.411, 4.134], [5.414, 4.814, 9.546], [6.523, 10.069, 9.5], [6.96, 7.189, 5.326], [4.255, 1.32, 9.029], [7.678, 9.138, 6.555], [9.542, 5.621, 9.863], [7.283, 7.382, 2.3], [2.61, 8.879, 8.016], [3.749, 2.495, 4.542], [7.107, 1.268, 2.58], [10.846, 9.25, 7.025], [3.035, 10.315, 10.701], [8.981, 10.607, 8.252], [4.655, 7.831, 3.37], [7.893, 4.233, 1.645], [10.471, 10.951, 1.608], [7.31, 1.83, 10.409], [1.211, 0.315, 5.763], [0.408, 6.794, 4.126], [10.262, 8.153, 1.909], [10.14, 1.6, 3.718], [9.431, 2.765, 8.901], [10.774, 9.466, 9.796], [1.27, 4.457, 10.087], [8.878, 5.797, 3.763], [2.772, 4.209, 1.714], [0.251, 2.37, 1.318], [2.54, 2.277, 7.152], [0.861, 6.848, 8.714], [5.327, 6.057, 0.997], [6.207, 5.108, 3.568], [2.538, 2.288, 10.974], [0.467, 5.042, 1.744], [8.594, 3.527, 6.517], [7.49, 6.08, 7.771], [4.587, 7.676, 6.354], [2.002, 7.351, 1.907], [5.492, 3.176, 1.39], [8.606, 9.957, 3.522], [3.238, 10.146, 4.849], [6.63, 1.117, 7.94], [1.566, 0.84, 3.184], [7.149, 7.258, 10.329], [7.691, 1.029, 5.18], [1.191, 0.774, 9.009], [5.404, 9.82, 7.226], [0.017, 4.399, 7.553], [9.027, 7.987, 8.371], [3.964, 10.55, 2.394], [5.907, 9.961, 4.461], [5.22, 3.556, 6.944], [5.493, 8.862, 0.788], [0.835, 9.44, 3.957], [2.747, 5.231, 6.909]], "Si": [[9.915, 3.189, 7.408], [1.788, 10.672, 4.402], [0.091, 1.229, 2.45], [10.175, 5.899, 4.736], [10.009, 9.29, 8.396]]}}, "run_times": ["melt and quench on the learned potential PET-MAD-S 1.6 (with VASP's single points, to correct its pressure), 6 runs (100 atoms): 5,742 to 7,911 s each on 4 vCPUs (AMD EPYC).", "r²SCAN+rVV10 relaxation in VASP, 6 runs (100 atoms): 354 to 880 s each on 16 vCPUs (AMD EPYC, Intel Xeon).", "r²SCAN response to a field in VASP, 4 runs (100 atoms): 1,136 to 1,348 s each on 16 vCPUs (AMD EPYC, Intel Xeon).", "r²SCAN+rVV10 force constants in VASP, 4 runs (100 atoms): 361 to 987 s each on 16 vCPUs (AMD EPYC).", "r²SCAN+rVV10 elastic constants in VASP, 6 runs (100 atoms): 1,123 to 2,108 s each on 16 vCPUs (AMD EPYC, Intel Xeon).", "HSE06 levels in VASP, 4 runs (100 atoms): 117 to 218 s each on 16 vCPUs (AMD EPYC, Intel Xeon).", "r²SCAN optical spectrum in VASP, 4 runs (100 atoms): 718 to 845 s each on 16 vCPUs (AMD EPYC, Intel Xeon).", "r²SCAN response to a field in VASP (again, by damped steps, as the Born charges had missed their sum rule) (100 atoms): 1,618 s on 16 vCPUs (AMD EPYC)."]}